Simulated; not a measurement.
{"formula": "NaMgCuH4", "space_group": "P2_1/m", "property": "spin–orbit splittings at the band edges", "method": {"name": "r²SCAN with spin–orbit coupling", "program": "dft", "known_error": "In our tests on 11 semiconductors with no atom heavier than tellurium, r²SCAN's split-off energies were typically 5% under the measured ones (in Carrier and Wei, arXiv:cond-mat/0403409), while its gaps are usually too narrow, and its spin splittings have had only one test against measurement (Sakano et al., arXiv:1205.3005)."}, "notes": ["The bands, and so the gap, were made self-consistent with spin–orbit coupling, with no atom moved.", "The crystal has an inversion, which with time reversal keeps every level twofold, so no band's spins are split.", "Coordinates of k are in the reciprocal axes of the conventional cell.", "The remaining notes are on the crystal's structure and ground state.", "The gap in r²SCAN is typically 20 to 30% too narrow, by our tests."], "structure": {"cell": {"a": 4.839, "b": 4.989, "c": 6.537, "beta": 107.16}, "sites": [["Na", "2e", 0.2179, 0.25, 0.4326], ["Mg", "2e", 0.2727, 0.25, 0.9672], ["Cu", "2e", 0.7151, 0.25, 0.8193], ["H", "2e", 0.9048, 0.25, 0.0642], ["H", "2e", 0.9335, 0.25, 0.6757], ["H", "4f", 0.4939, 0.0029, 0.2197]], "relaxed_in": "r²SCAN", "starting_structure": "a calculated one from the Alexandria database"}, "values": {"r²SCAN_gap_without_the_coupling_eV": 3.0, "r²SCAN_gap_with_the_coupling_eV": 2.99, "valence_top_at": "near k = (0.18, 0.31, 0.31)", "conduction_bottom_at": "near k = (0.31, 0.4, −0.15)", "valence_spin_splitting_meV": 0, "valence_spin_splitting_coefficient_α_eV_Å": 0, "conduction_spin_splitting_meV": 0, "conduction_spin_splitting_coefficient_α_eV_Å": 0}, "ground_state": {"method": "r²SCAN", "program": "dft", "energy_above_hull_meV_per_atom": 12, "magnetic_order": "none"}, "notes_on_the_results": {"notes": ["Without the coupling, neither edge is a threefold level that lies clear of the other bands, so no split-off energy is given."]}, "run_times": {"this_property": ["r²SCAN+SOC single point with band energies (14 atoms, 60 k-points, with a search for the band edges over many further k-points): 10 s on 16 vCPUs (Intel Xeon)."]}}